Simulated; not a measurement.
{"formula": "Sc3Sb2Te", "space_group": "Immm", "property": "Bader charges", "method": {"name": "r²SCAN+rVV10, with Bader's analysis of the density", "program": "our DFT code", "known_error": "In our tests on over 100 crystals, our DFT code's and VASP's mean charges of an element differed by 0.01 e in the median, and by about 0.3 e at most, in perchlorates, where our DFT code's match a calculation with all the electrons."}, "notes": ["A Bader charge is not an oxidation state: in a salt it's usually smaller, and in an alloy it also counts how the atoms share the space.", "Our own script averages the atoms' charges, and gives any maximum of the density on a bond between two like atoms of a non-metal or metalloid to those atoms.", "Electrons between the atoms, as in an electride, count as an atom's unless the density has a maximum there.", "The values leave out spin–orbit coupling."], "caution": "The crystal's structure or ground state is in some doubt; see the notes after the results.", "values": {"mean_charges_e": {"Sc": 1.57, "Sb": -1.67, "Te": -1.38}, "mean_basin_volumes_Å3": {"Sc": 12.3, "Sb": 38.2, "Te": 37.7}}, "structure": {"cell": {"a": 4.144, "b": 5.854, "c": 12.445}, "sites": [["Sc", "2a", 0, 0, 0], ["Sc", "4i", 0, 0, 0.3267], ["Sb", "4j", 0.5, 0, 0.1648], ["Te", "2d", 0.5, 0, 0.5]], "relaxed_in": "r²SCAN+rVV10", "starting_structure": "a calculated one from the Alexandria database"}, "ground_state": {"method": "r²SCAN+rVV10", "program": "our DFT code", "energy_above_hull_meV_per_atom": 14, "magnetic_order": "none"}, "notes_on_the_results": {"notes": ["The remaining notes are on the crystal's structure and ground state.", "The crystal lies 14 meV per atom above another structure of this formula, one built by analogy with a form of Sc₃P₂Te, in space group P6_3/mmc."]}, "run_times": {"this_property": ["Our DFT code, r²SCAN+rVV10 single point with Bader charges (6 atoms, 576 k-points): 22 s on 4 vCPUs (AMD EPYC)."]}}